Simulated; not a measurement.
{"formula": "CoNi2CuAl4", "space_group": "R-3m", "property": "magnetic moments under pressure", "method": {"name": "r²SCAN, from cells of slightly less and more volume with the shape and atoms relaxed, at 0 K", "program": "dft", "known_error": "In our tests of r²SCAN on three strongly magnetic metals, the net moment's fall with pressure was within 12% of the measured one in two of them, but three times too small in YFe₂, and in 29 crystals whose d ln m/d ln V was 1 or more, another meta-GGA found no magnetic order in half, and typically differed by a factor of two in the rest."}, "notes": ["The remaining notes are on the crystal's structure and ground state.", "r²SCAN puts the magnetic metals Cr, Fe and Co too low in energy beside many of their compounds, so one that has been made can seem unstable, most of all where that element is among its competing phases.", "r²SCAN can give a metal moments that are too large, or that the real one lacks, and can choose the wrong order."], "structure": {"cell": {"a": 4.071, "c": 19.995}, "sites": [["Co", "3a", 0, 0, 0], ["Ni", "6c", 0, 0, 0.2509], ["Cu", "3b", 0, 0, 0.5], ["Al", "6c", 0, 0, 0.1231], ["Al", "6c", 0, 0, 0.3733]], "relaxed_in": "r²SCAN", "starting_structure": "a calculated one from the Alexandria database"}, "values": {"log_moment_slope_with_log_volume": 2.46, "hydrostatic_bulk_modulus_GPa": 162}, "ground_state": {"method": "r²SCAN", "program": "dft", "energy_above_hull_meV_per_atom": 15, "magnetic_order": "antiferromagnetic"}, "notes_on_the_results": {"notes": ["With 2% less and more volume (steps of 0.02 in ln V), and the shape and atoms relaxed, in the same magnetic order, the pressure changes by +3.38 and −3.10 GPa, which is a bulk modulus of 162 GPa. Each 1% of volume changes a by 0.33% and c by 0.34%.", "The integral of the spin density's size, which is 0.21 μB per atom, changes by −5.10% when squeezed and by +4.73% when stretched, so d ln m/d ln V is 2.46."]}, "run_times": {"this_property": ["r²SCAN relaxation in a fixed cell, 5 runs (16 atoms, 432 k-points, spin-polarised): from 16 s (1 step) to 32 s (4 steps) on 16 vCPUs (AMD EPYC), summing to 1.9 min."]}}